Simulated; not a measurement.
{"capacitor": "A film of wurtzite AlN (0001), 8 cation planes thick, at the polar bulk's lattice, between N-ended MoN(0001) electrodes", "model": "It's a periodic stack at 0 K, which starts as one domain with abrupt, coherent interfaces, though the search may move their outermost anions. One slab of the electrode joins the film's top to the next image's bottom, which shorts the capacitor. The cell's area is 58.3 Å², each plane has 7 of the film's cations, and the electrodes are strained onto it. Unless a change is named, the film starts stoichiometric, in whole bilayers. Polarisation is counted from the flat, layered form's, so it points to the metal-polar face.", "method": "Plane-wave PAW DFT in VASP 6.6.1 at 520 eV, with 4 irreducible k-points, Gaussian smearing of 0.15 eV and no spin. For each face the learned potential PET-MAD proposed structures, from a basin-hopping search of the registry and the outermost atoms' places, at one orientation of the electrode. Where it found several low ones, they were ranked by three DFT steps each, in a film of 6 cation planes whose middle was held as in the bulk. The whole stack's atoms and its third cell vector were then relaxed in r²SCAN+rVV10, with PET-MAD proposing the steps. Every other method is a single point on that structure. A barrier is the distance from the Fermi level to the film's band edge, extrapolated to its outermost cations along the straight line of the electrostatic potential at its middle's atoms, whose slope is the field. In a polar (001) fluorite that line is fitted with a tail from each face, which falls to 31% a plane, so its field is the one that the middle would have without the faces' distortions. r²SCAN+rVV10's edges are those of a crystal that repeats the film's middle, on a Γ-centred mesh and without spin–orbit coupling. Each other method's edges are those, moved by its difference from r²SCAN+rVV10 in the bulk. r²SCAN+rVV10, PBEsol, LDA and RPBE, whose gaps are too small, are each self-consistent in the whole stack, as is TASK, whose gap is wider. The values with HSE06's edges keep r²SCAN+rVV10's potential and Fermi level in the stack. The polarisation is the Berry phase of the crystal that repeats the middle, and the displacement field adds the electrons' response to the film's field, by PBEsol's optical permittivity. A layer's offset is null where it lacks a fifth or more of the bulk's anions. A contact is a pair within 1.2 times the sum of its covalent radii, and isn't a bond where anions lie between two metals.", "known_errors": "These ideal interfaces miss our marks against measured ones, which are rough, oxidised and full of defects. Our 52 barriers with HSE06's edges are a mean of 0.6 eV (28%) off, counting three that we couldn't calculate as wholly wrong, and their changes between electrodes 0.47 eV (94%), with 71% of signs right. In GaN the Fermi level always came out too near the valence band, by up to 1.2 eV. In our own tests, HSE06 in the whole stack differed from its edges alone by a mean of 0.15 eV, and by up to 0.7 (25%). An electrode twice as thick moved two stacks' barriers by up to 0.07 eV (3%), and Quantum ESPRESSO matched VASP's PBEsol barriers to a mean of 0.01 eV (under 1%). The barriers' changes on switching also miss our mark. Eight are a mean of 0.7 eV (130%) from measured ones, which is worse than guessing no change. SrRuO₃'s screening length on BaTiO₃ is 2.1 and 3.4 times two measured ones. An electrode twice as thick moved two stacks' changes by 0.05 eV (14 and 10%). Faces of nearly the same energy can have very different barriers, and the search can miss a lower one. Between HfO₂, Hf₀.₅Zr₀.₅O₂ and ZrO₂ on one electrode, beyond the usual shift between those films, 30% of the barriers differed by over 0.25 eV (14% of their mean), and the worst by 2.5 eV, which can reverse the change on switching. So such a difference may come from the face that was found, and not from the film or electrode.", "numerical_checks": "The relaxation took 20 DFT points, and left a largest force of 0.037 eV/Å. A single point with spin ended with no moment over 0.05 µB. A finer k-mesh moves PBEsol's barriers by up to 0.005 eV (0.1% of its gap), and the voltage across the film from 0.713 to 0.709 V (by 1%).", "the_film's_bulk": {"lattice": "stress-free", "atoms_in_its_cell": 4, "that_cell's_r²SCAN+rVV10_edges_A": [3.101, 3.101, 4.968], "angles_deg": [90.0, 90.0, 120.0], "gaps_eV": {"r²SCAN+rVV10": 4.93, "PBEsol": 4.22, "LDA": 4.32, "RPBE": 4.34, "TASK": 6.01, "HSE06": 5.67}, "the_polar_phase's_r²SCAN+rVV10_polarisation_across_the_film_uC_per_cm2": 135.2, "its_PBEsol_optical_permittivity": 4.7}, "the_electrodes": {"crystal": "NiAs-type MoN", "face": "N-ended MoN(0001)", "r²SCAN+rVV10_bulk_a_b_c_A": [2.852, 2.852, 5.681], "principal_strains_to_fit_the_film_percent": [-4.1, -4.1], "atomic_planes": 7, "atoms_in_its_first_plane": {"N": 9}}, "on_switching": {"about": "The downward state is the upward one inverted. Each polarity has its own lowest interfaces, so these include any change in their bonding or registry, which a real electrode may not follow. The effective screening length is ε₀ times the barrier's change over the displacement field's, and is negative where that bonding outweighs the imperfect screening.", "either_electrode": {"electron_barrier_with_the_polarisation_pointing_away_less_towards_it_eV": {"r²SCAN+rVV10": -0.76, "PBEsol": -0.71, "LDA": -0.69, "RPBE": -0.72, "TASK": -0.91, "the_methods_agree_in_sign": "yes", "PBEsol_on_a_finer_k-mesh": -0.71}, "r²SCAN+rVV10_effective_screening_length_A": -0.024}}, "polarised_upwards": {"outcome": "It stays polar, with 102% of the bulk's polarisation across its middle.", "between_the_outermost_cation_planes_A": 17.48, "barriers_at_the_bottom_and_top_eV": {"HSE06's edges on r²SCAN+rVV10's line-up": {"for_electrons": [3.27, 4.03], "for_holes": [2.42, 1.66]}, "r²SCAN+rVV10": {"for_electrons": [3.17, 3.94], "for_holes": [1.77, 1.01]}, "PBEsol": {"for_electrons": [2.63, 3.35], "for_holes": [1.61, 0.89]}, "LDA": {"for_electrons": [2.77, 3.46], "for_holes": [1.57, 0.88]}, "RPBE": {"for_electrons": [2.72, 3.44], "for_holes": [1.64, 0.92]}, "TASK": {"for_electrons": [4.02, 4.93], "for_holes": [2.0, 1.1]}, "PBEsol_on_a_finer_k-mesh": {"for_electrons": [2.63, 3.34], "for_holes": [1.61, 0.9]}}, "upward_field_in_the_film_MV_per_cm": {"r²SCAN+rVV10": 4.4, "PBEsol": 4.1, "LDA": 4.0, "RPBE": 4.1, "TASK": 5.2}, "r²SCAN+rVV10_in_the_middle": {"upward_polarisation_of_its_structure_at_no_field_uC_per_cm2": 137.3, "upward_displacement_field_uC_per_cm2": 139.1, "strain_across_the_film_percent": 0.2}, "r²SCAN+rVV10_cation_planes_from_the_bottom": {"height_A": [0.0, 2.49, 5.0, 7.49, 9.98, 12.47, 14.96, 17.48], "cations'_offset_above_their_layer's_anions_A": [0.5, 0.58, 0.6, 0.6, 0.6, 0.6, 0.6, 0.63], "that_offset_in_the_bulk_A": [0.59, 0.59, 0.59, 0.59, 0.59, 0.59, 0.59, 0.59], "states_at_the_Fermi_level_per_eV_and_cation": [0.0022, 0.00022, 2e-05, 1.4e-05, 6.7e-05, 0.00043, 0.0035, 0.0076], "cations'_mean_Bader_charge_e": [2.4, 2.4, 2.4, 2.4, 2.4, 2.4, 2.4, 2.41]}, "r²SCAN+rVV10_interfaces": {"bottom": {"outermost_cations_to_the_electrode's_first_plane_A": 2.02, "that_plane's_buckling_A": 0.15, "outermost_non-metals'_heights_beyond_those_cations_A": {"N": [-0.11, 0.6, 0.6, 0.6, 0.61, 0.62, 0.62]}, "contacts_from_the_film_to_the_electrode": [{"pair": "N–N", "per_nm2": 10.3, "shortest_and_mean_A": [1.43, 1.43]}, {"pair": "Al–N", "per_nm2": 5.1, "shortest_and_mean_A": [1.94, 1.94]}], "Bader_charge_of_the_electrode's_nearer_half_e_per_nm2": -2.49, "outermost_non-metals'_mean_Bader_charges_e": {"N": -1.6}, "search": "PET-MAD relaxed 192 structures, and DFT tried 4. In J/m² over the chosen one they had 0.20, 0.43, 0.00, 0.75 in r²SCAN+rVV10, roughly, and -0.04, -0.00, 0.00, 0.15 on PET-MAD."}, "top": {"outermost_cations_to_the_electrode's_first_plane_A": 1.81, "that_plane's_buckling_A": 0.26, "outermost_non-metals'_heights_beyond_those_cations_A": {"N": [-0.69, -0.65, -0.64, -0.64, -0.64, -0.62, -0.52]}, "contacts_from_the_film_to_the_electrode": [{"pair": "Al–N", "per_nm2": 12.0, "shortest_and_mean_A": [1.89, 1.97]}, {"pair": "Al–Mo", "per_nm2": 8.6, "shortest_and_mean_A": [3.18, 3.24]}], "Bader_charge_of_the_electrode's_nearer_half_e_per_nm2": -8.18, "outermost_non-metals'_mean_Bader_charges_e": {"N": -2.34}, "search": "PET-MAD relaxed 192 structures, and DFT tried 4. In J/m² over the chosen one they had 0.01, 0.00, 0.15, 0.10 in r²SCAN+rVV10, roughly, and -0.00, 0.00, 0.19, 0.19 on PET-MAD."}}, "r²SCAN+rVV10_structure": {"formula": "N92Al56Mo27", "cell_A": [[-1.55, 8.056, 0.0], [-7.752, 2.685, 0.0], [-0.063, -2.272, 29.797]], "only_these_atoms_are_printed": "those from 0.7 Å inside the outermost cations' planes to 3.7 Å outside", "atoms_x_y_z_A": "Mo -7.76 6.29 -3.38; Mo -2.54 4.49 -3.35; Mo -2.12 1.79 -3.35; Mo -5.14 5.36 -3.35; Mo -7.26 3.65 -3.35; Mo -8.27 9.02 -3.35; Mo -5.73 8.04 -3.34; Mo -4.66 2.70 -3.31; Mo -3.11 7.18 -3.30; N -1.54 3.26 -2.11; N -6.70 5.13 -2.11; N -7.29 7.78 -2.10; N -1.13 0.67 -2.00; N -4.65 6.78 -2.00; N -1.99 6.05 -1.99; N -3.81 1.41 -1.96; N -3.96 4.09 -1.96; N -6.21 2.62 -1.96; N -6.22 3.11 -0.62; N -3.53 3.86 -0.62; N -5.78 9.20 -0.61; N -1.37 0.87 -0.60; N -4.71 6.47 -0.60; N -1.70 6.15 -0.60; Al -6.30 5.31 -0.22; Al -7.65 8.04 -0.22; Al -1.59 2.82 -0.22; N -7.76 6.29 0.11; Al -1.56 7.91 0.14; Al -3.25 5.47 0.14; Al -4.52 8.16 0.14; Al -4.66 2.71 0.22; N -1.54 2.69 16.79; N -3.15 5.39 16.83; N -6.19 5.37 16.84; N -4.67 8.08 16.84; N -1.57 8.06 16.84; N -4.64 2.74 16.85; N -7.76 8.07 16.95; Al -1.57 0.92 17.36; Al -7.74 6.21 17.45; Al -3.04 3.63 17.45; Al -6.21 3.58 17.50; Al -1.64 6.29 17.50; Al -6.17 9.03 17.51; Al -4.69 6.28 17.56; N -2.18 3.74 19.23; N -1.63 1.01 19.25; N -2.55 6.40 19.25; N -7.38 5.55 19.25; N -4.22 1.82 19.27; N -4.72 4.62 19.27; N -6.72 2.91 19.28; N -5.20 7.17 19.28; N -7.81 8.24 19.49; Mo -2.70 2.27 20.54; Mo -7.88 3.96 20.56; Mo -3.58 7.59 20.56; Mo -5.09 3.11 20.57; Mo -8.89 9.55 20.58; Mo -3.18 4.84 20.58; Mo -8.29 6.70 20.59; Mo -5.88 5.82 20.60; Mo -6.20 8.34 20.62"}}, "notes_on_the_results": {"doubts": ["In this stack, the bottom electrode's plane 1, counted from the film, slid over the next by 1.6 Å, out of its crystal's stacking."]}, "run_times": ["r²SCAN+rVV10 relaxation of the film's bulk crystal in VASP (4 atoms): 126 s on 32 vCPUs (AMD EPYC).", "r²SCAN+rVV10, PBEsol, LDA, RPBE, TASK band edges of the film's bulk crystal in VASP (4 atoms): 22 s on 32 vCPUs (AMD EPYC).", "HSE06 band edges of the film's bulk crystal in VASP (4 atoms): 49 s on 32 vCPUs (AMD EPYC).", "r²SCAN+rVV10 Berry phases and PBEsol optical permittivity of the film's bulk crystal in VASP (4 atoms): 206 s on 32 vCPUs (Intel Xeon).", "r²SCAN+rVV10 relaxation of an electrode's bulk crystal in VASP (4 atoms): 337 s on 16 vCPUs (Intel Xeon).", "search for an interface's structure with the learned potential PET-MAD, 2 runs (119 atoms): 565 to 759 s each on 32 vCPUs (AMD EPYC).", "first relaxation of a capacitor with the learned potential PET-MAD, 8 runs (147 to 175 atoms): 14 to 24 s each on 8 vCPUs (AMD EPYC, Intel Xeon).", "r²SCAN+rVV10 relaxation of a capacitor in VASP, with steps from PET-MAD, 9 runs (147 to 175 atoms): 1,170 to 4,114 s each on 32 vCPUs (AMD EPYC, Intel Xeon).", "r²SCAN+rVV10 single point of a capacitor in VASP, with Bader charges by critic2 (175 atoms): 827 s on 32 vCPUs (AMD EPYC).", "PBEsol, LDA, RPBE single points of a capacitor in VASP (175 atoms): 836 s on 32 vCPUs (Intel Xeon).", "PBEsol single point of a capacitor in VASP (175 atoms): 921 s on 32 vCPUs (AMD EPYC).", "r²SCAN+rVV10 single point of a capacitor with spin in VASP (175 atoms): 1,968 s on 32 vCPUs (AMD EPYC).", "TASK single point of a capacitor in VASP (175 atoms): 1,065 s on 32 vCPUs (AMD EPYC).", "r²SCAN+rVV10 band edges and Berry phase of a crystal that repeats the film's middle in VASP (4 atoms): 43 s on 32 vCPUs (AMD EPYC)."]}